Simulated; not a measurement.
{"formula": "Ba2Pd6AgB", "space_group": "R-3m", "property": "orbital make-up of the electronic states", "method": {"name": "r²SCAN, with Löwdin's projections of the states", "program": "our DFT code", "known_error": "In our tests on 61 crystals, our DFT code and VASP agreed within 0.05 eV on a centre and 1 point on a share nine times in ten, but another choice of orbitals often changes a share by 10 to 60% of itself, and typically moves a centre by 0.1 eV, or by 0.3 for an early metal's d and 0.7 for a metal's p."}, "notes": ["Our DFT code projects the states on free atoms' orbitals, made orthogonal by Löwdin's method, and our own script averages over energy, so counts and shares are approximate.", "A shell's centre is the mean energy of the middle 80% of its filled states, over all its element's atoms, and its marks are the means around their 10% and 90% points. Its count includes its share of the bonds, so a formally empty shell has one too.", "Energies are from the Fermi level, and states are counted down to −12 eV, or −17 for Ba 5p and B 2p. A shell may have gaps between its marks, so its centre is a mean and needn't be a level. Weight in a distant band can pull a mark far out, and the centre too.", "Densities of states are of both spins, and are converged to about 5%, except beside narrow peaks and in dips. Those at the Fermi level are averaged over about 0.1 eV, so beside a steep edge they take in its tail.", "The rest of the states lies in shells that aren't named, such as most elements' outer s, or in no orbital, as between the atoms. Most metals' empty p shells aren't projected on, so their neighbours' counts and shares take in part of that weight.", "The empty d shell of Ba is projected on for the shares, and not for the counts.", "The d shell of Ba is wide enough to take in part of the neighbours' states, so its weight at the Fermi level can be too high.", "These states are calculated without spin–orbit coupling, which would split Ba 5p."], "structure": {"cell": {"a": 5.92, "c": 19.931}, "sites": [["Ba", "6c", 0, 0, 0.2784], ["Pd", "18h", 0.1582, 0.8418, 0.1122], ["Ag", "3a", 0, 0, 0], ["B", "3b", 0, 0, 0.5]], "relaxed_in": "r²SCAN", "starting_structure": "a calculated one from the Alexandria database"}, "values": {"filled_shells": {"Ba 5p": {"electrons_per_atom": 6.0, "centre_eV": -13.45, "lower_mark_eV": -13.7, "upper_mark_eV": -12.7}, "Pd 4d": {"electrons_per_atom": 9.4, "centre_eV": -2.72, "lower_mark_eV": -4.6, "upper_mark_eV": -1.4}, "Ag 4d": {"electrons_per_atom": 9.8, "centre_eV": -4.67, "lower_mark_eV": -5.4, "upper_mark_eV": -3.1}, "B 2p": {"electrons_per_atom": 2.3, "centre_eV": -4.72, "lower_mark_eV": -6.0, "upper_mark_eV": -1.1}}, "states_at_the_fermi_level_per_eV_per_atom": 0.22, "mean_states_per_eV_per_atom_in_ranges_from_the_fermi_level": {"−1.5 to 0 eV": 0.63, "−0.3 to 0 eV": 0.13, "0 to 0.3 eV": 0.31, "0 to 1.5 eV": 0.37}, "shares_at_the_fermi_level_percent": {"Pd 4d": 27, "Ba 5d": 19, "B 2p": 15, "Ag 4d": 2, "the rest": 37}, "states_at_the_fermi_level_per_eV_per_atom_of_its_element": {"Ba 5d": 0.21, "Pd 4d": 0.1, "Ag 4d": 0.041, "B 2p": 0.34}}, "ground_state": {"method": "r²SCAN", "program": "our DFT code", "energy_above_hull_meV_per_atom": 40, "magnetic_order": "none"}, "notes_on_the_results": {"notes": ["Within 1.5 eV of the Fermi level the density of states, per eV and atom and averaged over about 0.1 eV, is highest (1.45) at −1.40 eV. Within 1.5 eV of the Fermi level it is lowest (0.11) at −0.20 eV."]}, "run_times": {"this_property": ["Our DFT code, r²SCAN single point with density of states, 2 runs (10 atoms, 7×7×7 k-mesh, 13×13×13 k-mesh for the density of states): 26 to 27 s each on 16 vCPUs (AMD EPYC).", "Of these, the runs added for the analysis of the shells (methods run: r²SCAN) used 7.2 vCPU-minutes.", "Of these, the runs added for the analysis of the Fermi level (methods run: r²SCAN) used 6.9 vCPU-minutes.", "A calculation may also rest on runs that weren't added for it."]}}